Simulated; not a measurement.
{"formula": "La3Mg2Zn9", "space_group": "Immm", "property": "orbital make-up of the electronic states", "method": {"name": "r²SCAN, with Löwdin's projections of the states", "program": "our DFT code", "known_error": "In our tests on 61 crystals, our DFT code and VASP agreed within 0.05 eV on a centre and 1 point on a share nine times in ten, but another choice of orbitals often changes a share by 10 to 60% of itself, and typically moves a centre by 0.1 eV, or by 0.3 for an early metal's d and 0.7 for a metal's p."}, "notes": ["Our DFT code projects the states on free atoms' orbitals, made orthogonal by Löwdin's method, and our own script averages over energy, so counts and shares are approximate.", "A shell's centre is the mean energy of the middle 80% of its filled states, over all its element's atoms, and its marks are the means around their 10% and 90% points. Its count includes its share of the bonds, so a formally empty shell has one too.", "In our tests against measurement (in arXiv:1505.05245 and arXiv:2007.11150), r²SCAN put the d states of Zn and Cd 1.6 to 3.2 eV too high.", "Energies are from the Fermi level, and states are counted down to −12 eV, or −17 for La 5d and Zn 3d. A shell may have gaps between its marks, so its centre is a mean and needn't be a level. Weight in a distant band can pull a mark far out, and the centre too.", "Densities of states are of both spins, and are converged to about 5%, except beside narrow peaks and in dips. Those at the Fermi level are averaged over about 0.1 eV, so beside a steep edge they take in its tail.", "The d shell of La is wide enough to take in part of the neighbours' states, so its weight in the filled states and at the Fermi level can be too high.", "The f shell of La is empty in the free atom, so its count is mixed in from other states, and its weight in the filled states and at the Fermi level depends much on the projection."], "caution": "Some of these results are doubtful; see the notes after them.", "structure": {"cell": {"a": 4.552, "b": 8.979, "c": 13.906}, "sites": [["La", "2a", 0, 0, 0], ["La", "4i", 0, 0, 0.2914], ["Mg", "4h", 0, 0.1845, 0.5], ["Zn", "2d", 0.5, 0, 0.5], ["Zn", "8l", 0, 0.2805, 0.1397], ["Zn", "8l", 0, 0.3592, 0.3386]], "relaxed_in": "r²SCAN", "starting_structure": "a calculated one from the Alexandria database"}, "values": {"filled_shells": {"La 5d": {"electrons_per_atom": 3.1, "centre_eV": -1.93, "lower_mark_eV": -5.6, "upper_mark_eV": -0.2}, "La 4f": {"electrons_per_atom": 0.2, "centre_eV": -1.24, "lower_mark_eV": -4.7, "upper_mark_eV": -0.2}, "Zn 3d": {"electrons_per_atom": 10.0, "centre_eV": -7.31, "lower_mark_eV": -7.6, "upper_mark_eV": -6.9}}, "states_at_the_fermi_level_per_eV_per_atom": 0.6, "mean_states_per_eV_per_atom_in_ranges_from_the_fermi_level": {"−1.5 to 0 eV": 0.53, "−0.3 to 0 eV": 0.6, "0 to 0.3 eV": 0.53, "0 to 1.5 eV": 0.44}, "shares_at_the_fermi_level_percent": {"La 5d": 49, "La 4f": 4, "Zn 3d": 1, "the rest": 45}, "states_at_the_fermi_level_per_eV_per_atom_of_its_element": {"La 5d": 1.37, "La 4f": 0.12, "Zn 3d": 0.01}}, "ground_state": {"method": "r²SCAN", "program": "our DFT code", "energy_above_hull_meV_per_atom": 4, "magnetic_order": "none"}, "notes_on_the_results": {"notes": ["Within 1.5 eV of the Fermi level the density of states, per eV and atom and averaged over about 0.1 eV, is highest (0.66) at −0.65 eV. It stays above half of that from −1.53 to +0.68 eV, which reaches beyond those 1.5 eV. Within 1.5 eV of the Fermi level it is lowest (0.33) at +0.70 eV.", "The rest of the states lies in shells that aren't named, such as most elements' outer s, or in no orbital, as between the atoms. At the Fermi level it is so large that the named shells are a poor description. Most metals' empty p shells aren't projected on, so their neighbours' counts and shares take in part of that weight."]}, "run_times": {"this_property": ["Our DFT code, r²SCAN single point with density of states, 2 runs (14 atoms, 16×16×16 k-mesh for the density of states, spin-polarised): 7.7 min (13×13×13 k-mesh) and 13 min (9×9×9 k-mesh) on 16 vCPUs (AMD EPYC)."]}}